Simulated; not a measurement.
{"formula": "OsPS", "space_group": "P2_1/c", "property": "phonon spectrum", "method": {"name": "harmonic phonons by finite displacements in r²SCAN", "program": "The DFT code for the forces and phonopy 4.13 for the interpolation, with our own scripts for the force constants and sums", "known_error": "In our tests of r²SCAN on insulators without moments, the highest optical frequency at Γ, without any longitudinal shift, was typically 1.3% from the measured one (91 crystals) and the entropy at 298 K 1.2% (62), with nine in ten within about 6 and 4%, but one soft polar mode was 30% too low."}, "notes": ["The force constants are from frozen waves at 8 distinct wavevectors, on a superlattice that is at least 11 Å across.", "The LO–TO splitting is from Born charges and ε∞ found by perturbation theory with r²SCAN.", "The sums over the modes are given whether or not the crystal survives to each temperature, and leave out anharmonicity and thermal expansion.", "An instability between the calculated wavevectors could be missed, as could a weak one to a uniform strain.", "The Debye temperature is that of a Debye spectrum with the same mean frequency, and can lie far from the usual one, which rests on the sound waves.", "The dispersion's lines are in the reciprocal axes of the conventional cell, and run from Γ up to the wave that doubles the primitive cell. A point with * is interpolated, which is least sure for the lowest branches, and can make a real mode imaginary. At ζ = 0 the longitudinal modes have their shift for that direction.", "Wavevectors q are in the reciprocal axes of the conventional cell.", "The values leave out spin–orbit coupling."], "caution": "The crystal's structure or ground state is in some doubt; see the notes after the results.", "structure": {"cell": {"a": 5.775, "b": 5.779, "c": 5.84, "beta": 110.77}, "sites": [["Os", "4e", 0.2267, 0.0027, 0.2078], ["P", "4e", 0.3496, 0.1229, 0.626], ["S", "4e", 0.1632, 0.6225, 0.309]], "relaxed_in": "r²SCAN", "starting_structure": "a calculated one from the Materials Project"}, "values": {"has_imaginary_modes": false, "highest_frequency_cm-1": 513, "optical_frequencies_at_gamma_cm-1": [148, 149, 154, 161, 165, 170, 186, 217, 219, 290, 290, 300, 318, 319, 323, 335, 342, 359, 362, 366, 370, 380, 393, 396, 403, 406, 409, 413, 440, 441, 466, 470, 513], "frequencies_at_zone_boundary_cm-1": {"q = (1/2, 0, 0)": [93, 101, 118, 118, 166, 167, 171, 172, 176, 179, 184, 189, 285, 289, 293, 306, 327, 333, 340, 349, 357, 361, 366, 374, 386, 389, 389, 400, 404, 428, 439, 439, 447, 465, 480, 508], "q = (0, 1/2, 0)": [97, 97, 113, 113, 159, 159, 163, 163, 183, 183, 210, 210, 281, 281, 303, 303, 311, 311, 333, 333, 376, 376, 381, 381, 388, 388, 398, 398, 406, 406, 444, 444, 462, 462, 486, 486], "q = (0, 0, 1/2)": [103, 103, 108, 108, 166, 166, 174, 174, 180, 180, 187, 187, 283, 283, 295, 295, 331, 331, 349, 349, 360, 360, 376, 376, 386, 386, 396, 396, 419, 419, 430, 430, 451, 451, 500, 500], "q = (1/2, 0, 1/2)": [120, 120, 135, 135, 160, 160, 165, 165, 185, 185, 213, 213, 276, 276, 283, 283, 318, 318, 338, 338, 357, 357, 376, 376, 392, 392, 398, 398, 419, 419, 441, 441, 463, 463, 484, 484], "q = (1/2, 1/2, 1/2)": [124, 124, 137, 137, 173, 173, 187, 187, 187, 187, 221, 221, 257, 257, 268, 268, 324, 324, 326, 326, 367, 367, 398, 398, 408, 408, 409, 409, 413, 413, 427, 427, 463, 463, 468, 468], "q = (0, 1/2, 1/2)": [135, 135, 147, 147, 151, 151, 164, 164, 184, 184, 191, 191, 279, 279, 280, 280, 327, 327, 335, 335, 378, 378, 381, 381, 401, 401, 406, 406, 419, 419, 420, 420, 463, 463, 485, 485], "q = (1/2, 1/2, 0)": [139, 139, 148, 148, 154, 154, 158, 158, 185, 185, 190, 190, 274, 274, 285, 285, 325, 325, 336, 336, 375, 375, 380, 380, 392, 392, 404, 404, 411, 411, 436, 436, 455, 455, 487, 487]}, "dispersion_cm-1": {"(ζ, 0, 0)": {"ζ = 0": [0, 0, 0, 148, 149, 154, 161, 165, 170, 186, 217, 219, 290, 290, 300, 319, 322, 335, 342, 352, 359, 362, 369, 370, 380, 393, 396, 403, 406, 413, 432, 440, 441, 466, 470, 513], "ζ = 1/4*": [54, 56, 100, 144, 150, 155, 160, 165, 177, 183, 205, 207, 287, 290, 295, 316, 328, 331, 336, 350, 356, 364, 367, 373, 386, 390, 398, 401, 403, 419, 437, 440, 443, 468, 473, 511], "ζ = 1/2": [93, 101, 118, 118, 166, 167, 171, 172, 176, 179, 184, 189, 285, 289, 293, 306, 327, 333, 340, 349, 357, 361, 366, 374, 386, 389, 389, 400, 404, 428, 439, 439, 447, 465, 480, 508]}, "(0, ζ, 0)": {"ζ = 0": [0, 0, 0, 148, 149, 154, 161, 165, 171, 186, 217, 219, 290, 290, 313, 318, 323, 333, 335, 342, 362, 366, 370, 374, 380, 393, 396, 403, 408, 409, 423, 440, 441, 468, 470, 513], "ζ = 1/4*": [48, 61, 97, 134, 154, 155, 159, 171, 173, 182, 214, 216, 285, 286, 305, 312, 317, 318, 339, 340, 368, 371, 377, 378, 382, 385, 392, 401, 405, 424, 435, 438, 447, 469, 471, 506], "ζ = 1/2": [97, 97, 113, 113, 159, 159, 163, 163, 183, 183, 210, 210, 281, 281, 303, 303, 311, 311, 333, 333, 376, 376, 381, 381, 388, 388, 398, 398, 406, 406, 444, 444, 462, 462, 486, 486]}, "(0, 0, ζ)": {"ζ = 0": [0, 0, 0, 148, 149, 154, 161, 165, 170, 186, 217, 219, 290, 290, 300, 319, 320, 335, 342, 359, 361, 362, 370, 377, 380, 393, 396, 405, 406, 410, 413, 440, 441, 466, 473, 513], "ζ = 1/4*": [54, 57, 99, 138, 146, 155, 166, 168, 177, 184, 206, 207, 286, 289, 292, 310, 330, 333, 339, 354, 360, 361, 370, 378, 388, 388, 396, 405, 410, 418, 419, 435, 441, 462, 483, 510], "ζ = 1/2": [103, 103, 108, 108, 166, 166, 174, 174, 180, 180, 187, 187, 283, 283, 295, 295, 331, 331, 349, 349, 360, 360, 376, 376, 386, 386, 396, 396, 419, 419, 430, 430, 451, 451, 500, 500]}}, "density_of_states": {"bin_width_cm-1": 40, "percent_of_modes": [0, 1, 3, 11, 15, 3, 4, 8, 11, 18, 13, 9, 4]}, "mean_frequency_cm-1": 306, "mean_frequency_by_element_cm-1": {"Os": 178, "P": 365, "S": 375}, "debye_temperature_of_the_mean_frequency_K": 587, "widest_gap_cm-1": 36, "branch_groups": [{"branches": 12, "range_cm-1": [0, 221], "kinetic_energy_percent": {"Os": 90}}, {"branches": 24, "range_cm-1": [257, 513], "kinetic_energy_percent": {"S": 48, "P": 48}}], "zero_point_energy_meV_per_atom": 56.9, "vibrational_free_energy_meV_per_atom": {"50 K": 57, "100 K": 56, "200 K": 47, "298 K": 30, "600 K": -59, "1000 K": -235}, "vibrational_entropy_J_per_K_mol_atoms": {"50 K": 0.8, "100 K": 4.0, "200 K": 12.5, "298 K": 20.0, "600 K": 35.7, "1000 K": 48.0}, "isochoric_heat_capacity_J_per_K_mol_atoms": {"50 K": 2.2, "100 K": 7.9, "200 K": 16.7, "298 K": 20.5, "600 K": 23.7, "1000 K": 24.5}, "isochoric_specific_heat_at_298_K_J_per_g_K": 0.243, "mean_on_site_force_constant_N_per_m": {"Os": 408, "P": 254, "S": 279}, "rms_displacement_along_one_axis_at_298_K_Å": {"Os": 0.043, "P": 0.054, "S": 0.053}, "rms_displacement_along_one_axis_at_0_K_Å": {"Os": 0.024, "P": 0.04, "S": 0.039}, "rms_displacement_by_axis_at_298_K_Å": {"Os": {"a": 0.043, "b": 0.043, "c": 0.043}, "P": {"a": 0.055, "b": 0.054, "c": 0.055}, "S": {"a": 0.053, "b": 0.052, "c": 0.052}}}, "ground_state": {"method": "r²SCAN", "program": "dft", "energy_above_hull_meV_per_atom": 74, "magnetic_order": "none"}, "notes_on_the_results": {"notes": ["The optical frequencies at Γ are without the shift of the longitudinal modes, which takes none above the highest.", "The zone's boundary is listed only where a wave doubles the cell. The softest mode there has 79% of its kinetic energy on Os and 13% on S, and moves the atoms mostly along c.", "The remaining notes are on the crystal's structure and ground state.", "The crystal lies 74 meV per atom above another structure of this formula, one from our own calculations in space group P2_1/c too but with its atoms arranged differently.", "At its size, the gap in r²SCAN is typically 20 to 40% too narrow, by our tests, and can be under half the real one."]}, "run_times": {"this_property": ["r²SCAN single point (12 atoms, 192 k-points): 21 s on 4 vCPUs (AMD EPYC).", "r²SCAN single point, 81 runs: from 10 s (12 atoms, 192 k-points) to 35 s (24 atoms, 96 k-points) on 16 vCPUs, summing to 31 min.", "r²SCAN DFPT permittivity and Born charges with their ground state (12 atoms, 150 k-points, further k-points of its own for the field's response): 30 s on 16 vCPUs (AMD EPYC).", "phonopy, phonon spectrum and thermal properties from given force constants (12 atoms): 4 s on 4 vCPUs (AMD EPYC).", "phonopy, phonon density of states from given force constants (12 atoms): 3 s on 4 vCPUs (AMD EPYC).", "phonopy, phonon dispersion from given force constants (12 atoms): 2 s on 4 vCPUs (AMD EPYC).", "Together these used 8.4 vCPU-hours."]}}